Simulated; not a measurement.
{"formula": "Th5Sn3", "space_group": "P6_3/mcm", "property": "plasma frequency and Fermi velocity", "method": {"name": "r²SCAN", "program": "The DFT code and BoltzTraP2 26.3.1", "known_error": "In our tests on 28 metals, its plasma frequencies missed the measured ones by 13% in the median and were mostly too high, most of all in the magnets Fe and FeSn, at 1.7 and 2.6 times the measured."}, "notes": ["BoltzTraP2 interpolated the bands from 4263 irreducible k-points. The sums over the Fermi surface are at 300 K, without spin–orbit coupling. The plasma frequency is Drude's, unscreened. All electrons are taken to have one mean free path λ, which isn't calculated. Correlations that make electrons heavier are left out."], "caution": "The crystal's structure or ground state is in some doubt; see the notes after the results.", "structure": {"cell": {"a": 9.444, "c": 6.482}, "sites": [["Th", "4d", "1/3", "2/3", 0], ["Th", "6g", 0.2553, 0, 0.25], ["Sn", "6g", 0.6137, 0, 0.25]], "relaxed_in": "r²SCAN", "starting_structure": "a measured one from the Crystallography Open Database"}, "values": {"plasma_frequency_eV": 2.76, "rms_fermi_velocity_1e5_m_per_s": 3.91, "resistivity_times_mean_free_path_1e-16_ohm_m2": 27.6, "lowest_plasma_frequency_eV": 2.35, "highest_plasma_frequency_eV": 3.43, "resistivity_times_mean_free_path_along_best_axis_1e-16_ohm_m2": 19.7, "resistivity_times_mean_free_path_along_worst_axis_1e-16_ohm_m2": 34.6}, "ground_state": {"method": "r²SCAN", "program": "dft", "energy_above_hull_meV_per_atom": 10, "magnetic_order": "none"}, "notes_on_the_results": {"notes": ["The plasma frequency is 2.35 eV in the ab plane and 3.43 along c, with a root mean square of 2.76. On their own k-mesh, these sums have 0.60 states per eV and atom at the Fermi level.", "The resistivity times λ is 34.6 × 10⁻¹⁶ Ω m² in the ab plane and 19.7 along c, with a harmonic mean of 27.6.", "The remaining notes are on the crystal's structure and ground state.", "Learned potentials relaxed some other structures of this formula and put them higher, and DFT didn't calculate them, so one may still be lower."]}, "run_times": {"this_property": ["r²SCAN single point with band energies, 17 runs (16 atoms, 150 k-points): from 16 s (bands at 20 k-points) to 3.0 min (bands at 1,065 k-points) on 16 vCPUs (AMD EPYC), summing to 24 min.", "BoltzTraP2, band interpolation and Boltzmann transport, 6 runs (16 atoms, 10 bands): from 3 s (20 irreducible k-points) to 34 s (1,680 irreducible k-points) on 4 vCPUs (Intel Xeon), summing to 55 s.", "BoltzTraP2, band interpolation and Boltzmann transport (16 atoms, 10 bands, 4,263 irreducible k-points): 2.4 min on 32 vCPUs (AMD EPYC).", "Together these used 7.7 vCPU-hours."]}}